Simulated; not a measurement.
{"formula": "Ba2OS", "space_group": "Cmc2_1", "property": "lattice thermal conductivity", "of": {"temperature_K": 300}, "method": {"name": "harmonic phonons by finite displacements in r²SCAN+rVV10", "program": "Our DFT code for the forces and phonopy 4.13 for the interpolation, with our own scripts for the force constants and sums", "known_error": "In our tests of r²SCAN, 11 of 136 crystals with a measured structure had an imaginary mode, and in 7 crystals whose lowest mode was at 20i to 73i cm⁻¹, VASP's lay within 9 cm⁻¹ of it."}, "notes": ["Wavevectors q are in the reciprocal axes of the conventional cell. After ≡ comes the shortest equivalent one.", "The remaining notes are on the crystal's structure and ground state.", "The gap in r²SCAN+rVV10 is typically 20 to 30% too narrow, by our tests."], "caution": "The crystal's structure or ground state is in some doubt; see the notes after the results.", "values": {"conductivity_W_per_m_K": null}, "structure": {"cell": {"a": 4.356, "b": 16.858, "c": 6.476}, "sites": [["Ba", "4a", 0, 0.064, 0], ["Ba", "4a", 0, 0.3286, 0.0591], ["O", "4a", 0, 0.0791, 0.6163], ["S", "4a", 0, 0.3151, 0.572]], "relaxed_in": "r²SCAN+rVV10", "starting_structure": "a calculated one from the Open Quantum Materials Database"}, "ground_state": {"method": "r²SCAN+rVV10", "program": "our DFT code", "energy_above_hull_meV_per_atom": 129, "magnetic_order": "none"}, "notes_on_the_results": {"notes": ["No conductivity was calculated, since the Boltzmann equation needs every phonon to be real.", "There are imaginary modes at 1 of the 6 wavevectors that were calculated. The lowest calculated mode is 9i cm⁻¹ at the zone-boundary point q = (1, 0, 0) ≡ (0, 1, 0). It has 83% of its kinetic energy on Ba and 13% on S, and moves the atoms mostly along a. So the crystal would probably distort at 0 K, unless zero-point motion prevents it. Heat can make such a structure stable, which harmonic phonons can't show.", "The remaining notes are on the crystal's structure and ground state.", "Another structure of this formula, one built by analogy with a form of Ba₂OTe, in space group P4/nmm, lies 32 meV per atom below the crystal."]}, "run_times": {"this_property": ["Our DFT code, r²SCAN+rVV10 single point, 65 runs: from 5 s (8 atoms, 128 k-points) to 39 s (16 atoms, 64 k-points) on 16 vCPUs, summing to 14 min.", "Our DFT code, r²SCAN DFPT permittivity and Born charges with their ground state (8 atoms, 72 k-points, further k-points of its own for the field's response): 8 s on 16 vCPUs (AMD EPYC).", "phonopy, phonon spectrum and thermal properties from given force constants (8 atoms): 2 s on 4 vCPUs (AMD EPYC).", "phonopy, phonon density of states from given force constants (8 atoms): 2 s on 4 vCPUs (AMD EPYC).", "Together these used 3.8 vCPU-hours."]}}